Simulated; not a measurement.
{"formula": "Li4Al3Ge3O12Br", "space_group": "P-43n", "property": "shifts of the vibrations at Γ with pressure", "method": {"name": "harmonic modes at Γ, from force constants by perturbation theory in r²SCAN, in cells with 2% less and more volume, with the shape and atoms relaxed", "program": "The DFT code, with our own scripts for the modes and their slopes", "known_error": "In our tests on 14 insulators without moments, half of 62 measured slopes, all under 10 cm⁻¹ per GPa, were met within 0.4, and nine in ten within 1.1."}, "notes": ["A Grüneisen parameter is −d ln ν/d ln V, and a slope is that times the frequency over the bulk modulus, both at zero pressure and 0 K.", "In our tests, two codes' Grüneisen parameters differed by up to 0.15 for lines above 170 cm⁻¹, and mostly by up to 0.4 for those from 90 to 150, and none under 90 was compared. For a line near 90 cm⁻¹ that pressure softens fast, they were −5.9 and −4.4.", "Polar modes are taken at their transverse frequencies.", "The remaining notes are on the crystal's structure and ground state.", "The gap in r²SCAN is typically 20 to 30% too narrow, by our tests."], "values": {"highest_mode_slope_cm-1_per_GPa": 3.4, "highest_mode_gruneisen_parameter": 0.21, "least_gruneisen_parameter_of_modes_from_50_cm-1": -1.1, "modes": [{"frequency_cm-1": 68, "symmetry": "T1", "allowed_in": "neither Raman nor infrared", "gruneisen_parameter": 2.3, "slope_cm-1_per_GPa": 2.8, "kinetic_energy_and_motion": "Br 97%"}, {"frequency_cm-1": 76, "symmetry": "T2", "allowed_in": "Raman and infrared", "gruneisen_parameter": 2.8, "slope_cm-1_per_GPa": 3.9, "kinetic_energy_and_motion": "Br 85%"}, {"frequency_cm-1": 106, "symmetry": "T2", "allowed_in": "Raman and infrared", "gruneisen_parameter": -0.7, "slope_cm-1_per_GPa": -1.3, "kinetic_energy_and_motion": "Ge 46%, O 40%"}, {"frequency_cm-1": 124, "symmetry": "T1", "allowed_in": "neither Raman nor infrared", "gruneisen_parameter": -0.3, "slope_cm-1_per_GPa": -0.7, "kinetic_energy_and_motion": "Ge 53%, O 40%"}, {"frequency_cm-1": 130, "symmetry": "A2", "allowed_in": "neither Raman nor infrared", "gruneisen_parameter": -1.1, "slope_cm-1_per_GPa": -2.5, "kinetic_energy_and_motion": "Ge 64%, Al 18%, O 18%"}, {"frequency_cm-1": 151, "symmetry": "E", "allowed_in": "Raman", "gruneisen_parameter": -0.5, "slope_cm-1_per_GPa": -1.2, "kinetic_energy_and_motion": "Ge 47%, O 42%"}, {"frequency_cm-1": 152, "symmetry": "T2", "allowed_in": "Raman and infrared", "gruneisen_parameter": -0.1, "slope_cm-1_per_GPa": -0.2, "kinetic_energy_and_motion": "Ge 55%, O 36%"}, {"frequency_cm-1": 152, "symmetry": "T1", "allowed_in": "neither Raman nor infrared", "gruneisen_parameter": 0.2, "slope_cm-1_per_GPa": 0.7, "kinetic_energy_and_motion": "O 65%, Al 17%"}, {"frequency_cm-1": 168, "symmetry": "T1", "allowed_in": "neither Raman nor infrared", "gruneisen_parameter": 0.3, "slope_cm-1_per_GPa": 0.9, "kinetic_energy_and_motion": "Ge 49%, O 40%"}, {"frequency_cm-1": 170, "symmetry": "T2", "allowed_in": "Raman and infrared", "gruneisen_parameter": 0.68, "slope_cm-1_per_GPa": 2.1, "kinetic_energy_and_motion": "O 71%"}, {"frequency_cm-1": 207, "symmetry": "T1", "allowed_in": "neither Raman nor infrared", "gruneisen_parameter": 1.11, "slope_cm-1_per_GPa": 4.1, "kinetic_energy_and_motion": "O 55%, Li 25%, Al 17%"}, {"frequency_cm-1": 232, "symmetry": "T1", "allowed_in": "neither Raman nor infrared", "gruneisen_parameter": 0.41, "slope_cm-1_per_GPa": 1.7, "kinetic_energy_and_motion": "O 81%"}, {"frequency_cm-1": 248, "symmetry": "T2", "allowed_in": "Raman and infrared", "gruneisen_parameter": 2.25, "slope_cm-1_per_GPa": 10.0, "kinetic_energy_and_motion": "Li 59%, O 26%"}, {"frequency_cm-1": 249, "symmetry": "E", "allowed_in": "Raman", "gruneisen_parameter": 0.06, "slope_cm-1_per_GPa": 0.3, "kinetic_energy_and_motion": "O 74%"}, {"frequency_cm-1": 256, "symmetry": "A1", "allowed_in": "Raman", "gruneisen_parameter": 1.48, "slope_cm-1_per_GPa": 6.8, "kinetic_energy_and_motion": "O 74%, Li 26%"}, {"frequency_cm-1": 267, "symmetry": "T2", "allowed_in": "Raman and infrared", "gruneisen_parameter": 0.45, "slope_cm-1_per_GPa": 2.2, "kinetic_energy_and_motion": "O 62%, Li 23%"}, {"frequency_cm-1": 270, "symmetry": "A2", "allowed_in": "neither Raman nor infrared", "gruneisen_parameter": 1.14, "slope_cm-1_per_GPa": 5.5, "kinetic_energy_and_motion": "O 58%, Li 30%"}, {"frequency_cm-1": 270, "symmetry": "T1", "allowed_in": "neither Raman nor infrared", "gruneisen_parameter": 0.37, "slope_cm-1_per_GPa": 1.8, "kinetic_energy_and_motion": "O 58%, Ge 16%, Li 16%"}, {"frequency_cm-1": 278, "symmetry": "T2", "allowed_in": "Raman and infrared", "gruneisen_parameter": -0.13, "slope_cm-1_per_GPa": -0.6, "kinetic_energy_and_motion": "O 78%"}, {"frequency_cm-1": 294, "symmetry": "T1", "allowed_in": "neither Raman nor infrared", "gruneisen_parameter": 1.01, "slope_cm-1_per_GPa": 5.3, "kinetic_energy_and_motion": "O 43%, Li 41%"}, {"frequency_cm-1": 311, "symmetry": "T1", "allowed_in": "neither Raman nor infrared", "gruneisen_parameter": 1.83, "slope_cm-1_per_GPa": 10.2, "kinetic_energy_and_motion": "Li 51%, O 36%"}, {"frequency_cm-1": 319, "symmetry": "T2", "allowed_in": "Raman and infrared", "gruneisen_parameter": 1.02, "slope_cm-1_per_GPa": 5.8, "kinetic_energy_and_motion": "Li 36%, O 31%, Al 21%"}, {"frequency_cm-1": 324, "symmetry": "E", "allowed_in": "Raman", "gruneisen_parameter": 0.99, "slope_cm-1_per_GPa": 5.8, "kinetic_energy_and_motion": "O 47%, Li 43%"}, {"frequency_cm-1": 340, "symmetry": "A1", "allowed_in": "Raman", "gruneisen_parameter": 1.76, "slope_cm-1_per_GPa": 10.7, "kinetic_energy_and_motion": "Li 71%, O 29%"}, {"frequency_cm-1": 340, "symmetry": "E", "allowed_in": "Raman", "gruneisen_parameter": 0.76, "slope_cm-1_per_GPa": 4.7, "kinetic_energy_and_motion": "Li 47%, O 41%"}, {"frequency_cm-1": 352, "symmetry": "T2", "allowed_in": "Raman and infrared", "gruneisen_parameter": 0.51, "slope_cm-1_per_GPa": 3.2, "kinetic_energy_and_motion": "Li 36%, O 27%, Al 24%"}, {"frequency_cm-1": 365, "symmetry": "T2", "allowed_in": "Raman and infrared", "gruneisen_parameter": 0.95, "slope_cm-1_per_GPa": 6.2, "kinetic_energy_and_motion": "O 40%, Li 25%, Ge 20%"}, {"frequency_cm-1": 387, "symmetry": "A2", "allowed_in": "neither Raman nor infrared", "gruneisen_parameter": 1.45, "slope_cm-1_per_GPa": 10.1, "kinetic_energy_and_motion": "Li 70%, O 22%"}, {"frequency_cm-1": 394, "symmetry": "E", "allowed_in": "Raman", "gruneisen_parameter": 1.19, "slope_cm-1_per_GPa": 8.4, "kinetic_energy_and_motion": "Li 70%, O 23%"}, {"frequency_cm-1": 406, "symmetry": "T1", "allowed_in": "neither Raman nor infrared", "gruneisen_parameter": 1.59, "slope_cm-1_per_GPa": 11.6, "kinetic_energy_and_motion": "Li 77%"}, {"frequency_cm-1": 408, "symmetry": "T2", "allowed_in": "Raman and infrared", "gruneisen_parameter": 1.39, "slope_cm-1_per_GPa": 10.2, "kinetic_energy_and_motion": "Li 38%, O 29%, Al 28%"}, {"frequency_cm-1": 419, "symmetry": "T2", "allowed_in": "Raman and infrared", "gruneisen_parameter": 1.86, "slope_cm-1_per_GPa": 14.0, "kinetic_energy_and_motion": "Li 61%, O 23%"}, {"frequency_cm-1": 427, "symmetry": "T1", "allowed_in": "neither Raman nor infrared", "gruneisen_parameter": 1.92, "slope_cm-1_per_GPa": 14.7, "kinetic_energy_and_motion": "Li 63%, O 26%"}, {"frequency_cm-1": 470, "symmetry": "E", "allowed_in": "Raman", "gruneisen_parameter": 0.95, "slope_cm-1_per_GPa": 8.0, "kinetic_energy_and_motion": "O 51%, Li 27%, Al 17%"}, {"frequency_cm-1": 471, "symmetry": "A2", "allowed_in": "neither Raman nor infrared", "gruneisen_parameter": 0.32, "slope_cm-1_per_GPa": 2.7, "kinetic_energy_and_motion": "O 69%, Al 19%"}, {"frequency_cm-1": 535, "symmetry": "A1", "allowed_in": "Raman", "gruneisen_parameter": 1.34, "slope_cm-1_per_GPa": 12.8, "kinetic_energy_and_motion": "O 97%"}, {"frequency_cm-1": 545, "symmetry": "T1", "allowed_in": "neither Raman nor infrared", "gruneisen_parameter": 1.1, "slope_cm-1_per_GPa": 10.7, "kinetic_energy_and_motion": "O 81%, Ge 15%"}, {"frequency_cm-1": 547, "symmetry": "E", "allowed_in": "Raman", "gruneisen_parameter": 1.44, "slope_cm-1_per_GPa": 14.2, "kinetic_energy_and_motion": "O 86%"}, {"frequency_cm-1": 601, "symmetry": "E", "allowed_in": "Raman", "gruneisen_parameter": 1.04, "slope_cm-1_per_GPa": 11.2, "kinetic_energy_and_motion": "O 67%, Al 27%"}, {"frequency_cm-1": 615, "symmetry": "T1", "allowed_in": "neither Raman nor infrared", "gruneisen_parameter": 0.76, "slope_cm-1_per_GPa": 8.3, "kinetic_energy_and_motion": "O 61%, Al 35%"}, {"frequency_cm-1": 626, "symmetry": "T2", "allowed_in": "Raman and infrared", "gruneisen_parameter": 0.88, "slope_cm-1_per_GPa": 9.9, "kinetic_energy_and_motion": "O 56%, Al 28%, Ge 15%"}, {"frequency_cm-1": 657, "symmetry": "T2", "allowed_in": "Raman and infrared", "gruneisen_parameter": 0.73, "slope_cm-1_per_GPa": 8.6, "kinetic_energy_and_motion": "O 49%, Al 36%, Ge 15%"}, {"frequency_cm-1": 666, "symmetry": "A2", "allowed_in": "neither Raman nor infrared", "gruneisen_parameter": 0.98, "slope_cm-1_per_GPa": 11.7, "kinetic_energy_and_motion": "O 55%, Al 30%"}, {"frequency_cm-1": 682, "symmetry": "T2", "allowed_in": "Raman and infrared", "gruneisen_parameter": 0.74, "slope_cm-1_per_GPa": 9.0, "kinetic_energy_and_motion": "O 54%, Al 32%"}, {"frequency_cm-1": 684, "symmetry": "T1", "allowed_in": "neither Raman nor infrared", "gruneisen_parameter": 0.69, "slope_cm-1_per_GPa": 8.5, "kinetic_energy_and_motion": "O 56%, Al 30%"}, {"frequency_cm-1": 793, "symmetry": "A2", "allowed_in": "neither Raman nor infrared", "gruneisen_parameter": 0.3, "slope_cm-1_per_GPa": 4.3, "kinetic_energy_and_motion": "O 79%; stretches Al–O and Ge–O"}, {"frequency_cm-1": 811, "symmetry": "T2", "allowed_in": "Raman and infrared", "gruneisen_parameter": 0.3, "slope_cm-1_per_GPa": 4.3, "kinetic_energy_and_motion": "O 80%; stretches Al–O and Ge–O"}, {"frequency_cm-1": 818, "symmetry": "T2", "allowed_in": "Raman and infrared", "gruneisen_parameter": 0.32, "slope_cm-1_per_GPa": 4.6, "kinetic_energy_and_motion": "O 81%; stretches Al–O and Ge–O"}, {"frequency_cm-1": 828, "symmetry": "T1", "allowed_in": "neither Raman nor infrared", "gruneisen_parameter": 0.29, "slope_cm-1_per_GPa": 4.3, "kinetic_energy_and_motion": "O 81%; stretches Al–O and Ge–O"}, {"frequency_cm-1": 830, "symmetry": "T2", "allowed_in": "Raman and infrared", "gruneisen_parameter": 0.3, "slope_cm-1_per_GPa": 4.5, "kinetic_energy_and_motion": "O 81%; stretches Al–O and Ge–O"}, {"frequency_cm-1": 853, "symmetry": "A1", "allowed_in": "Raman", "gruneisen_parameter": 0.11, "slope_cm-1_per_GPa": 1.7, "kinetic_energy_and_motion": "O 100%; stretches Ge–O and Al–O"}, {"frequency_cm-1": 864, "symmetry": "E", "allowed_in": "Raman", "gruneisen_parameter": 0.15, "slope_cm-1_per_GPa": 2.4, "kinetic_energy_and_motion": "O 90%; stretches Ge–O"}, {"frequency_cm-1": 874, "symmetry": "T1", "allowed_in": "neither Raman nor infrared", "gruneisen_parameter": 0.16, "slope_cm-1_per_GPa": 2.5, "kinetic_energy_and_motion": "O 88%; stretches Ge–O"}, {"frequency_cm-1": 905, "symmetry": "E", "allowed_in": "Raman", "gruneisen_parameter": 0.23, "slope_cm-1_per_GPa": 3.8, "kinetic_energy_and_motion": "O 79%, Al 18%; stretches Al–O and Ge–O"}, {"frequency_cm-1": 913, "symmetry": "T1", "allowed_in": "neither Raman nor infrared", "gruneisen_parameter": 0.21, "slope_cm-1_per_GPa": 3.4, "kinetic_energy_and_motion": "O 80%, Al 20%; stretches Al–O and Ge–O"}], "bulk_modulus_GPa": 56}, "structure": {"cell": {"a": 8.645}, "sites": [["Li", "8e", 0.1791, 0.1791, 0.1791], ["Al", "6c", 0.25, 0.5, 0], ["Ge", "6d", 0.25, 0, 0.5], ["O", "24i", 0.0971, 0.3621, 0.6384], ["Br", "2a", 0, 0, 0]], "relaxed_in": "r²SCAN", "starting_structure": "a calculated one from the Materials Project"}, "ground_state": {"method": "r²SCAN", "program": "dft", "energy_above_hull_meV_per_atom": 2, "magnetic_order": "none"}, "notes_on_the_results": {"notes": ["A separate calculation of its harmonic spectrum, by frozen waves, found no imaginary mode at its own wavevectors."]}, "run_times": {"this_property": ["r²SCAN relaxation in a fixed cell, 3 runs (46 atoms, 54 k-points): from 24 s (1 step) to 42 s (4 steps) on 16 vCPUs (AMD EPYC), summing to 1.8 min.", "r²SCAN DFPT Γ-point phonons with their ground state, 3 runs (46 atoms, 3×3×3 k-mesh): 47 to 85 s each on 16 vCPUs, summing to 3.5 min.", "Together these used 84 vCPU-minutes."]}}